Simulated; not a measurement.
{"step": "Hf(CH3O)(MeCp)* → Hf(MeCp)* + CH3O*", "abbreviations": {"MeCp": "methylcyclopentadienyl, C6H7"}, "face": "HfSi(210)", "about": "Part of a network of reactions for the thermal atomic layer deposition of HfSi on itself. The slab was cut from the crystal at rev-vdW-DF2's lattice (a = 6.878, b = 3.778, c = 5.234 Å), and is 6.0 Å thick, with its lowest 42% of atoms held and Si outermost. In rev-vdW-DF2 it had the lowest surface energy of 39 endings of 9 low-index faces that aren't polar, each in its smallest cell, at chemical potentials midway between those of the film's equilibria with its two neighbouring solids. In rev-vdW-DF2's tests of this slab with Cl, CO and an adatom, a finer k-mesh than the energies' moved an energy of adsorption by up to 0.004 eV (0.2%), a wider cell (where the site was the same) by 0.009 eV (0.5%), and more held layers by 0.07 eV (4.1%), where the percentages are of those energies' mean size.", "method": "Plane-wave PAW DFT in our DFT code. rev-vdW-DF2 made the structures and vibrations, from starts that learned potentials proposed, and r²SCAN+rVV10, optB88-vdW and RPBE are single points on those structures. optB88-vdW is close kin to rev-vdW-DF2, so their agreement shows little, and RPBE has no dispersion, so it binds large fragments too weakly. A star marks what is adsorbed. Each fragment is alone in its cell on a clean face, where a film that grows is crowded and rough. Energies are electronic, with no zero-point energy unless they say so. The slab is Hf24Si24, with its lowest 20 atoms held, in a cell of 1.07 nm² by 25 Å, with a dipole correction. Its k-mesh is 2×2 shifted for structures and 3×3 for energies, which are extrapolated from a Gaussian smearing of 0.2 eV. Each energy had a search for lower electronic states. rev-vdW-DF2's also tested for a magnet, and the other methods have spin only where it found one. Wavenumbers are with the slab held still, so by the reduced mass the stretch of a bond to one of its atoms is too low, by up to about half where that atom is much the lighter. Reactants and products are each at their lowest found, and apart, from runs that aren't among those timed here. Atoms count as bonded within 1.22 times the sum of their covalent radii plus 0.1 Å, and hollows of different stacking aren't told apart.", "search": "The learned potential PET-MAD began 18 scans and 40 guesses with the bonds half made, and refined the lowest, which it also tried at 24 other places. Another learned potential climbed from 32 copies of the lowest tops. DFT tried 4 of the lowest paths, and a lower one may exist. Moves between sites and conformers are taken to be faster than the step. One calculator jumped between all these structures, which is the likely cause of any warning on its trajectory's energy.", "known_errors": ["Against 15 barriers of small molecules on Ru, Rh, Ir and NiAl, derived from measurements (three are those of functionals that match molecular beams, one of them RPBE), the mean absolute error was 0.41 eV (46% of the mean size) in rev-vdW-DF2, 0.50 (55%) in r²SCAN+rVV10, 0.35 (39%) in optB88-vdW and 0.16 (18%) in RPBE. On average rev-vdW-DF2 put the 7 from the gas 0.56 eV (77%) too low, the 5 splittings on the surface 0.29 eV (31%) too low and the 3 recombinations 0.28 eV (22%) too high. In rev-vdW-DF2, 29 differences between them of over 0.2 eV (0.87 on average) were 58% off, and 86% had the right sign. So rev-vdW-DF2 missed our pass mark (0.2 eV and 25%, with differences under 50% off and 85% right in sign). RPBE met it. Trends between faces are barely tested. No measured case had a halogen, a precursor or a large ligand, or was on Mo or a silicide.", "In all 26 whole reactions that were checked against tabulated enthalpies (of metal halides, carbonyls and RuO₄), all four methods put the way from the gaseous precursor to the film too far uphill, by a mean 1.6 to 1.9 eV a molecule (47% to 57% of the mean size). Their spread doesn't show this error, and how it's shared among the steps is unknown.", "A random 162 steps were searched again on PET-MAD alone, about three times as hard and from another seed. In rev-vdW-DF2 its top was over 0.1 eV lower (about 14% of a typical barrier) in 24, and that much higher in 11. Only 10 of the lower ones were converged saddles that lead to the products, and those were at most 0.5 eV lower.", "As a test of the program alone, VASP made r²SCAN+rVV10 single points on the same structures for 1099 steps of smaller fragments without spin. Its barriers differed from our DFT code's by a mean 0.004 eV (0.6% of their mean size), and by at most 0.03."], "outcome": "The top is a saddle that was converged on DFT's forces, with a negative curvature along its mode. DFT relaxations from its two sides gave the structures before and after it. Those could stop at 0.05 eV/Å, so either may be a shelf and no true minimum.", "top_above_the_reactants_eV": {"rev-vdW-DF2": 1.7, "r²SCAN+rVV10": 1.9, "optB88-vdW": 1.68, "RPBE": 1.55, "range": "0.35 eV, 20% of their mean size (0.22 eV without RPBE)"}, "reaction_energy_eV": {"rev-vdW-DF2": 1.05, "r²SCAN+rVV10": 1.22, "optB88-vdW": 1.05, "RPBE": 0.77, "range": "0.45 eV, 44% of their mean size (0.17 eV without RPBE)", "signs": "agree"}, "rates": {"about": "By transition-state theory, at kT/h over the highest in free energy of the top and the two sides, with no tunnelling, diffusion or count of equivalent paths. Where two fragments meet, a constant is per site, and is to be multiplied by both coverages. The adsorbate's atoms vibrate harmonically on a rigid slab, with imaginary modes and those under 50 cm⁻¹ raised to that, which understates the entropy of what is loosely bound.", "°C": [200, 300, 400], "forward": {"rev-vdW-DF2_zero_point_change_to_the_top_eV": -0.02, "rev-vdW-DF2_prefactor_over_the_top_at_300_°C_per_s": "1.4e+13", "log10_rate_constant_per_s": {"rev-vdW-DF2": [-4.8, -1.7, 0.6], "r²SCAN+rVV10": [-6.9, -3.4, -0.9], "optB88-vdW": [-4.6, -1.4, 0.8], "RPBE": [-3.2, -0.3, 1.7], "range": [3.7, 3.1, 2.6], "range_without_RPBE": [2.3, 2.0, 1.7]}}, "backward": {"rev-vdW-DF2_zero_point_change_to_the_top_eV": 0.0, "rev-vdW-DF2_prefactor_over_the_top_at_300_°C_per_s": "8.1e+11", "log10_rate_constant_per_s": {"rev-vdW-DF2": [5.0, 6.2, 7.0], "r²SCAN+rVV10": [4.7, 5.9, 6.8], "optB88-vdW": [5.3, 6.4, 7.3], "RPBE": [3.6, 5.1, 6.1], "range": [1.7, 1.3, 1.2], "range_without_RPBE": [0.6, 0.5, 0.5]}}}, "in_rev-vdW-DF2": {"apart": {"Hf(CH3O)(MeCp)*": "Hf to 4 Hf and 2 Si; O to 1 Hf", "Hf(MeCp)*": "Hf to 4 Hf and 2 Si", "CH3O*": "O to 1 Hf"}, "along_the_path": {"before": {"eV_against_the_top_on_the_structures_mesh": -1.7, "parting_Hf1–O19_Å": 2.06, "bonded": "Hf to 4 Hf and 2 Si; O to 1 Hf"}, "top": {"eV_against_the_top_on_the_structures_mesh": 0.0, "parting_Hf1–O19_Å": 4.12, "bonded": "Hf to 4 Hf and 2 Si; O to 1 Hf"}, "after": {"eV_against_the_top_on_the_structures_mesh": -0.14, "parting_Hf1–O19_Å": 4.38, "bonded": "Hf to 4 Hf and 2 Si; O to 2 Hf"}}, "at_the_top": {"bonds_to_the_slab_Å": {"Hf1–Si(s)": [2.55, 2.8], "Hf1–Hf(s)": [3.18, 3.21, 3.35, 3.68], "O19–Hf(s)": [2.01]}, "own_bonds_Å": {"Hf1–C6": 2.51, "C2–C6": 1.5, "Hf1–C7": 2.49, "C6–C7": 1.43, "Hf1–C9": 2.49, "C7–C9": 1.42, "Hf1–C11": 2.5, "C9–C11": 1.42, "Hf1–C13": 2.5, "C6–C13": 1.43, "C11–C13": 1.42, "C15–O19": 1.41}, "bader_charge_e": -0.06, "bader_charges_e": {"Hf1": 1.15, "C2": 0.03, "C6": -0.13, "C7": -0.17, "C9": -0.17, "C11": -0.16, "C13": -0.17, "C15": 0.52, "O19": -1.19}, "work_function_eV": {"clean": 4.4, "with_it": 3.88}, "d_band_centre_of_the_bonded_atoms_when_clean_eV": 1.42, "largest_move_of_a_slab_atom_Å": 0.38, "wavenumbers_cm-1": "117i 30 35 44 52 73 83 112 120 133 136 163 202 272 281 325 342 369 594 601 621 766 774 813 838 860 918 965 1012 1020 1037 1055 1062 1121 1136 1221 1227 1335 1363 1377 1392 1406 1422 1426 1430 1443 1473 2849 2923 2924 2956 2977 3012 3120 3127 3134 3143", "structure_Å": "Hf1 0.00 0.00 1.46; C2 2.29 1.86 3.44; H3 1.93 2.83 3.08; H4 3.09 1.52 2.76; H5 2.73 2.00 4.44; C6 1.17 0.86 3.51; C7 -0.22 1.15 3.66; H8 -0.66 2.14 3.71; C9 -0.92 -0.09 3.77; H10 -2.00 -0.20 3.88; C11 0.02 -1.14 3.68; H12 -0.20 -2.20 3.72; C13 1.31 -0.56 3.51; H14 2.25 -1.10 3.40; C15 2.83 -3.91 2.41; H16 3.74 -3.70 3.00; H17 2.87 -4.96 2.06; H18 1.94 -3.79 3.04; O19 2.77 -3.04 1.30; Si(s) -0.21 -0.11 -1.08; Hf(s) -2.87 -0.05 -0.85; Hf(s) 2.17 1.14 -0.83; Hf(s) -0.76 2.44 -0.42; Hf(s) 1.71 -2.17 -0.18; Si(s) -1.09 -2.18 0.08"}}, "run_times": ["a search for a fragment's poses with the learned potential PET-MAD (67 atoms): 1,001 s on 16 vCPUs (Intel Xeon).", "a search for a step's saddles with the learned potential PET-MAD (67 atoms): 1,325 s on 16 vCPUs (Intel Xeon).", "rev-vdW-DF2 search for a saddle and its ends in our DFT code, with the learned potential PET-MAD choosing the steps, 2 runs (67 atoms): 444 to 1,199 s each on 16 vCPUs (AMD EPYC, Intel Xeon).", "rev-vdW-DF2 relaxation of a slab in our DFT code (48 atoms): 69 s on 16 vCPUs (Intel Xeon).", "rev-vdW-DF2 single point on a slab in our DFT code, with a search for lower electronic states, 3 runs (48 to 67 atoms): 46 to 460 s each on 16 vCPUs (AMD EPYC, Intel Xeon).", "r²SCAN+rVV10 single point on a slab in our DFT code, with a search for lower electronic states, 2 runs (48 to 67 atoms): 94 to 113 s each on 16 vCPUs (AMD EPYC).", "optB88-vdW single point on a slab in our DFT code, with a search for lower electronic states, 2 runs (48 to 67 atoms): 51 to 55 s each on 16 vCPUs (AMD EPYC, Intel Xeon).", "RPBE single point on a slab in our DFT code, with a search for lower electronic states, 2 runs (48 to 67 atoms): 33 to 135 s each on 16 vCPUs (AMD EPYC, Intel Xeon).", "searches for saddles and their ends with a learned potential, and not DFT (67 atoms): 29 s on one shared H100.", "rev-vdW-DF2 force constants of an adsorbate by finite differences in our DFT code, 4 runs (67 atoms): 383 to 598 s each on 16 vCPUs (AMD EPYC, Intel Xeon)."]}